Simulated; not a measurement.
{"formula": "CdMn2Br6", "space_group": "C2/m", "property": "magnetic ground state among collinear orders", "method": {"name": "r²SCAN+U+rVV10 (U = 1.7 eV on Mn)", "program": "dft", "known_error": "On oxides and halides with a U in our tests, it told rightly whether a magnet has a net moment or is an antiferromagnet in 158 of 184, missed measured ordered moments by 0.3 μB on average, and gave an order to 10 of 11 that really have none. Its competing phases and elements may have used any of our builds. Put on one zero, their energies agreed within 0.13 meV per atom in nine of ten, but about one magnetic run in fifty ended in another state."}, "notes": ["The moments are spins alone, and a site's is that within a sphere whose radius is about 0.4 of its atom's shortest bond.", "A label such as Br1 counts that element's sites, in the structure's order.", "In our tests on five chlorides and bromides, the gap in r²SCAN with a U was up to 1.5 eV too narrow."], "caution": "Some of these results are doubtful; see the notes after them.", "values": {"magnetic_order": "antiferromagnetic", "kind_of_order_is_decided_in_this_method": true, "net_moment_μB_per_formula_unit": 0.0, "site_moments_μB": {"Mn": [4.57, -4.57], "Br1": [0.04, -0.04], "Br2": [0.06, -0.06]}, "list_of_orders": [{"order": "the ground state's order (spins opposed in none of the Mn–Mn pairs at 3.88 Å and 2/3 at 6.68 Å)", "energy_meV_per_magnetic_atom": -0.8}, {"order": "spins opposed in none of the Mn–Mn pairs at 3.88 Å and 1/3 at 6.68 Å", "energy_meV_per_magnetic_atom": -0.8}, {"order": "spins opposed in none of the Mn–Mn pairs at 3.88 Å and all at 6.68 Å", "energy_meV_per_magnetic_atom": -0.7}, {"order": "parallel spins", "energy_meV_per_magnetic_atom": 0}, {"order": "spins opposed in all of the Mn–Mn pairs at 3.88 Å and none at 6.68 Å", "energy_meV_per_magnetic_atom": 0.6}]}, "structure": {"cell": {"a": 16.861, "b": 3.9, "c": 7.738, "beta": 102.36}, "sites": [["Cd", "2a", 0, 0, 0], ["Mn", "4i", 0.3324, 0, 0.6653], ["Br", "4i", 0.1686, 0, 0.093], ["Br", "4i", 0.1687, 0, 0.5777], ["Br", "4i", 0.4966, 0, 0.745]], "relaxed_in": "r²SCAN+U+rVV10 (U = 1.7 eV on Mn)", "starting_structure": "a calculated one from the Alexandria database"}, "ground_state": {"method": "r²SCAN+U+rVV10", "program": "dft", "energy_above_hull_meV_per_atom": 2}, "notes_on_the_results": {"notes": ["By their coarse meshes of k-points, the list's energies can be several meV off.", "Spins are parallel out to 3.90 Å, and opposed in 2/3 of the Mn–Mn pairs at 6.68 Å and in none at 6.74 Å. The spins form (001) layers 2.5 to 5.1 Å apart, two up and two down.", "This is the lowest state found from 18 collinear starts. The list's distances and energies, per Mn, are from rougher runs with fewer k-points, on the structure relaxed from parallel spins. With the full k-points, and relaxed only where that promised a gain, this state lies 0.8 meV per Mn below parallel spins. Relaxing this order promised next to no gain, so its structure is the one to which the parallel start relaxed. The list leaves out further states, from +0.7 up."]}}